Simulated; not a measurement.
{"formula": "HgPdP2O7", "space_group": "C2/c", "property": "elastic stiffness", "method": {"name": "r²SCAN, from the stresses under strains of about 1% with the atoms relaxed, at 0 K", "program": "dft", "known_error": "In our tests of r²SCAN on semiconductors and insulators without moments, the bulk modulus was typically 6% from the measured one (167 crystals), and the shear modulus 4%, mostly too high (57)."}, "notes": ["The constants are the independent ones, in Voigt's notation, with x along a and y in the plane of a and b.", "The first three moduli are a polycrystal's, as Hill's means of Reuss's and Voigt's bounds, and they give the sound speeds and the Debye temperature. The hydrostatic bulk modulus is a single crystal's, in the limit of zero pressure. The minimum conductivity is Cahill's estimate of what vibrations alone would carry in the same solid fully disordered, at high temperature, and isn't the crystal's.", "An elastically stable crystal can still have unstable vibrations.", "The values leave out spin–orbit coupling.", "The remaining notes are on the crystal's structure and ground state.", "In our tests on compounds of Rh, Ir, Pd, Pt or Au with oxygen or a halogen, the gap in r²SCAN was typically 30 to 50% narrower than HSE06's, which may itself be too wide."], "caution": "Some of these results are doubtful; see the notes after them.", "values": {"bulk_modulus_GPa": 43.2, "shear_modulus_GPa": 22.2, "young_modulus_GPa": 56.9, "poisson_ratio": 0.28, "elastically_stable": true, "elastic_constants_GPa": {"C11": 102, "C12": 31.6, "C13": 52.1, "C22": 44.4, "C23": 49.7, "C33": 88.8, "C44": 62.2, "C55": 42.0, "C66": 14.1, "C15": 17.3, "C25": 23.1, "C35": 37.7, "C46": 13.4}, "density_g_per_cm3": 5.22, "hydrostatic_bulk_modulus_GPa": 30.6, "bulk_modulus_bounds_GPa": [30.6, 55.8], "shear_modulus_bounds_GPa": [14.0, 30.5], "universal_anisotropy_index": 6.7, "bulk_over_shear_modulus": 1.94, "young_moduli_along_x_y_z_GPa": [70.4, 16.3, 25.1], "linear_compressibilities_along_x_y_z_per_TPa": [3.61, 28.2, 0.95], "longitudinal_sound_speed_km_per_s": 3.73, "transverse_sound_speed_km_per_s": 2.06, "mean_sound_speed_km_per_s": 2.3, "debye_temperature_K": 285, "minimum_lattice_thermal_conductivity_W_per_m_K": 0.76}, "structure": {"cell": {"a": 14.308, "b": 4.903, "c": 8.886, "beta": 101.24}, "sites": [["Hg", "4c", 0.25, 0.25, 0], ["Pd", "4a", 0, 0, 0], ["P", "8f", 0.1011, 0.3649, 0.2761], ["O", "4e", 0, 0.5208, 0.25], ["O", "8f", 0.1047, 0.2212, 0.1247], ["O", "8f", 0.1069, 0.178, 0.4143], ["O", "8f", 0.1782, 0.4181, 0.7976]], "relaxed_in": "r²SCAN", "starting_structure": "a calculated one from the Materials Project"}, "ground_state": {"method": "r²SCAN", "program": "dft", "energy_above_hull_meV_per_atom": 0, "magnetic_order": "none"}, "notes_on_the_results": {"notes": ["The crystal is so anisotropic that its polycrystal's moduli are only a rough guide."]}, "run_times": {"this_property": ["r²SCAN relaxation in a fixed cell for the elastic constants, 9 runs (22 atoms, 72 k-points): from 13 s (3 steps) to 35 s (7 steps) on 16 vCPUs (AMD EPYC), summing to 4.1 min."]}}